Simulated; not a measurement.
{"formula": "KAgPu2Cl8", "space_group": "P2/m", "property": "electric field gradients and quadrupole couplings", "method": {"name": "r²SCAN+U (U = 1 eV on Pu)", "program": "dft", "known_error": "In our tests on 74 crystals, none a known magnet or with a U, 83 quadrupole couplings lay typically 10% from the measured ones, but small ones can be far off, and in four salts with nearly degenerate d orbitals Fe's Mössbauer splittings were mostly 1.6 to 3 times too large."}, "notes": ["The gradients are for atoms at rest. Vzz is the tensor's principal value of largest size. A coupling is the size of eQVzz/h, for the isotope's tabulated quadrupole moment Q (Stone, IAEA, INDC(NDS)-0833, 2021). A site's number counts its element's sites in the structure's order.", "Spin–orbit coupling is left out, which can move the gradients at and beside Pu. In our tests it moved some heavy elements' by next to nothing, and Bi's in Bi₂Se₃ by over half.", "The gradients are those of the magnetic state, whose order, uneven filling of the orbitals or slight distortion can give a site a gradient or an asymmetry that the structure's symmetry forbids. Where it makes a site's atoms differ, the largest is given. An NQR line leaves out the hyperfine field of that order, which would split it.", "The remaining notes are on the crystal's structure and ground state.", "With spin–orbit coupling a gap in r²SCAN+U is usually too narrow, so it needn't be nearer the real one than the gap without.", "r²SCAN+U can choose the wrong magnetic order, or give one to a crystal that really has none."], "caution": "The crystal's structure or ground state is in some doubt; see the notes after the results.", "values": {"sites": {"K": {"Vzz_1e21_V_per_m2": -1.31, "asymmetry": 0.79, "isotope": "39K", "quadrupole_coupling_size_MHz": 1.9, "highest_NQR_line_MHz": 1.05}, "Ag": {"Vzz_1e21_V_per_m2": 7.1, "asymmetry": 0.17}, "Pu": {"Vzz_1e21_V_per_m2": null}, "Cl1": {"Vzz_1e21_V_per_m2": -4.32, "asymmetry": 0.68, "Vzz_axis": "at 88° to its shortest bond (to Pu)", "isotope": "35Cl", "quadrupole_coupling_size_MHz": 8.53, "highest_NQR_line_MHz": 4.58}, "Cl2": {"Vzz_1e21_V_per_m2": -6.53, "asymmetry": 0.14, "Vzz_axis": "at 87° to its shortest bond (to Pu)", "isotope": "35Cl", "quadrupole_coupling_size_MHz": 12.9, "highest_NQR_line_MHz": 6.47}, "Cl3": {"Vzz_1e21_V_per_m2": 6.51, "asymmetry": 0.37, "Vzz_axis": "at 24° to its shortest bond (to Pu)", "isotope": "35Cl", "quadrupole_coupling_size_MHz": 12.9, "highest_NQR_line_MHz": 6.57}}}, "structure": {"cell": {"a": 6.496, "b": 8.619, "c": 6.612, "beta": 93.61}, "sites": [["K", "1a", 0, 0, 0], ["Ag", "1b", 0, 0.5, 0], ["Pu", "2l", 0.5, 0.257, 0.5], ["Cl", "2m", 0.2835, 0, 0.6354], ["Cl", "2n", 0.2768, 0.5, 0.6518], ["Cl", "4o", 0.2458, 0.2752, 0.1659]], "relaxed_in": "r²SCAN+U (U = 1 eV on Pu)", "starting_structure": "a calculated one from the Alexandria database"}, "ground_state": {"method": "r²SCAN+U", "program": "dft", "energy_above_hull_meV_per_atom": 59, "magnetic_order": "antiferromagnetic"}, "notes_on_the_results": {"notes": ["In 10²¹ V/m², Vzz comes out as +32.8 (asymmetry 0.75) at Pu. That isn't given as a value, since the f shell may be partly filled, and this calculation can't be relied on for which of its orbitals are filled.", "By Löwdin's projections, Cl1's p orbital along the axis of Vzz holds 1.86 electrons, and the two across it 1.79 each on average; Cl2's p orbital along the axis of Vzz holds 1.86 electrons, and the two across it 1.77 each on average; Cl3's p orbital along the axis of Vzz holds 1.77 electrons, and the two across it 1.87 each on average. These counts move charge from anions to cations, so they compare only between sites with like neighbours, and to about 0.03 electron. In our tests an imbalance of under 0.2 electron followed the gradient poorly.", "The remaining notes are on the crystal's structure and ground state.", "The ground state's moments on plutonium are the spins alone, without the orbital moments that spin–orbit coupling brings. The real moments on plutonium, and their order, may be quite different, or they may vanish.", "The electrons with a U may settle in several states, and this is the lowest that a search found in this cell."]}, "run_times": {"this_property": ["r²SCAN+U single point with electric field gradients (12 atoms, 108 k-points, spin-polarised): 61 s on 16 vCPUs (Intel Xeon).", "r²SCAN+U single point (12 atoms, 108 k-points, spin-polarised): 3.6 min on 16 vCPUs (Intel Xeon).", "Together these used 74 vCPU-minutes."]}}